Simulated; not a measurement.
{"series": "Guests making the same hops into vacancies of amorphous Ta₅₀N₃₂O₁₈, in which only the guest changes", "guest": "K", "host": "amorphous Ta₅₀N₃₂O₁₈", "what": "One K atom on a site of Ta, hopping into a vacancy of that site's element beside it. A real glass needn't diffuse by vacancies, which can close up, above all when it's warm.", "method": "Plane-wave PAW DFT in our DFT code, in neutral cells at the host's own lattice, with a Gaussian smearing of 0.1 eV and no vibrational terms. r²SCAN relaxed the atoms to about 0.025 eV/Å, and ran climbing-image elastic bands to 0.06, at the one k-point (¼, ¼, ¼) and without the program's default test that a top has only one unstable direction. Its energies are single points with a search for lower electronic states, on a shifted 2×2×2 mesh, with a smooth cutoff centred on 540 eV, and are extrapolated to no smearing. PBEsol and RPBE have the same structures, scaled to the host's volume in that functional, with no relaxation or search of their own, so a very low barrier can come out negative. They start from r²SCAN's state, or for a foreign guest from V to Ni afresh, with a moment on it.", "search": "The learned potential PET-MAD-S 1.6 tried 24 random vacancies, each with up to three of its nearest like atoms. 22 stayed open at both ends of a hop with a barrier, and each took its easiest such hop. r²SCAN ran 12 of them for the host's own atom, and these are among those that it confirmed. So they aren't a fair sample of all its sites, and probably favour that atom over a guest. A guest starts from that atom's band. The potential also relaxed three bowed paths for it, and r²SCAN ran the lowest that went another way, if that was about as low. Other neighbours' hops, and the vacancy's way back round the guest, weren't tried.", "definitions": "The substitution energy is that of exchanging a host atom for the guest, with both elements as reservoirs. It and the binding count from any lower state to which the host relaxed once its atom was put back (host_settled_by_eV). A vacancy's formation energy is against its own element too. The binding is positive where the guest makes the vacancy cheaper to form. The barrier is the path's top over its start. The activation over the host's own atom is the guest's barrier, less that atom's on the same hop and less the binding. An element's reference is its crystal, relaxed in each functional: body-centred cubic K; body-centred cubic Ta. A rate is (kT/h) exp(−barrier/kT), with that prefactor assumed, for a guest that is already at the start. It ignores the hop back, and so is no rate of diffusion. Neighbours lie within 0.45 Å of the sum of the two covalent radii. Charges and volumes are Bader's, and are null where the program warned of unstable basins at or beside the guest, and for Be, whose charges proved erratic. Moments are Hirshfeld's, and in a host that is otherwise no magnet a small one on the cell alone may be an artefact. atoms_near lists those within 3.6 Å of the guest, by their x, y and z from it in Å. band is at the one k-point, and gives each image's distance of the guest from its start in Å, and its energy in eV. Of the other bands, an unfinished one was usually stopped as too high, so its top is no saddle, and one to no well ends under 0.05 eV below its top. band's_warnings are the program's own codes. estimated_change_at_a_relaxed_volume_eV comes from the pressures and the bulk modulus, and isn't included in any value.", "lab_check": "This sort of host hasn't been checked. In metallic glasses, changes between guests in the main method's mean activation over the host's own atom missed those in measured activation energies of diffusion by 105% of their size.", "known_errors": "Sites differ, and one guest's barriers in one host scatter by a median 60% of their mean. A missed path leaves a barrier too high. Twice as many bowed paths from another seed moved 48 barriers by a mean of 0.000 eV (0.0% of their mean size). Going from the one k-point to the mesh moved 1309 barriers of voids and vacancies by a mean of 0.05 eV (5% of their mean size), and a 3×3×3 mesh then moved 16 voids' barriers by a mean of 0.02 eV (1% of their mean size). VASP's r²SCAN, on the same structures, differed from 23 barriers by a mean of 0.005 eV (0.5% of their mean size). The test of a top's order left 13 voids' barriers unchanged, 12 of them in metallic glasses. Three more, in trial cells of nitrides, gave no comparison, as the repeat found a lower start. No larger cell was tried.", "the_host": {"cells": "3 periodic cells with no surface, chosen from four or five for a low energy and no strong Bragg peak, though so small a cell can be partly ordered or demixed. Learned potentials quenched them from the melt (NEP89, under 1 GPa, at about 100 and 600 K/ps; PET-MAD-S 1.6 at about 300 K/ps), with springs to keep hot anions from pairing. The learned PET-MAD-S 1.6 annealed each briefly and kept whichever of 410 or more local disturbances, swaps of unlike atoms among them, lowered it, and r²SCAN relaxed it to about zero stress. Such a glass can still settle further, and a deposited film can be more porous, less pure or crystalline.", "atoms_in_a_cell": {"N": 36, "O": 20, "Ta": 56}, "in_r²SCAN_without_spin": {"density_g_cm3": 13.16, "one_cell's_rough_bulk_modulus_GPa": 230, "states_at_the_Fermi_level_per_eV_and_atom": 0.28, "mean_Bader_charges_e": {"N": -1.71, "O": -1.29, "Ta": 1.56}}}, "over_the_hops": {"on_Ta_sites": {"substitution_energy_eV": {"count": 4, "mean": {"r²SCAN": 3.1, "PBEsol": 3.29, "RPBE": 3.42}, "r²SCAN's_range": [2.66, 3.47], "r²SCAN's_standard_error": 0.19, "methods'_agreement_beyond_0.05_eV": {"on_each_member's_sign": {"agree": 4, "disagree": 0}, "on_each_pair's_order": {"agree": 5, "disagree": 0, "too_close_to_tell": 1}}}, "binding_to_the_vacancy_eV": null, "barrier_eV": {"count": 1, "mean": {"r²SCAN": 0.18, "PBEsol": 0.07, "RPBE": 0.08}, "methods'_agreement_beyond_0.05_eV": {"on_each_member's_sign": {"agree": 1, "disagree": 0}}}, "activation_over_the_host's_own_atom_eV": null}}, "hops": [{"hop": 1, "cell": 1, "between_sites_of": "Ta", "no_binding": "The guest's places with and without the vacancy are 1.3 Å apart, so the difference between two sites might count as binding.", "doubts": ["At the start, the guest lies over 1 Å from its place in the hop of the host's own atom."], "barrier_eV": {"r²SCAN": 0.18, "PBEsol": 0.07, "RPBE": 0.08}, "end_over_start_eV": {"r²SCAN": -0.65, "PBEsol": -0.92, "RPBE": -0.37}, "substitution_energy_eV": {"r²SCAN": 3.37, "PBEsol": 3.58, "RPBE": 3.63}, "barrier_of_the_host's_own_atom_eV": {"r²SCAN": 2.1, "PBEsol": 2.14, "RPBE": 1.8}, "vacancy's_formation_energy_with_no_guest_eV": {"r²SCAN": 0.29, "PBEsol": 0.33, "RPBE": -0.15}, "log10_of_the_hop's_rate_per_s": {"100 °C": {"r²SCAN": 10.4, "PBEsol": 12.0, "RPBE": 11.8, "spread": 1.6}, "400 °C": {"r²SCAN": 11.8, "PBEsol": 12.6, "RPBE": 12.5, "spread": 0.8}}, "in_r²SCAN": {"with_no_vacancy": {"distance_from_the_site_Å": 0.2, "neighbours": {"N": {"count": 5, "shortest_Å": 2.26, "mean_Å": 2.4}, "O": {"count": 1, "shortest_Å": 3.06, "mean_Å": 3.06}, "Ta": {"count": 13, "shortest_Å": 3.02, "mean_Å": 3.3}}, "charge_e": 0.64, "volume_Å³": 12.6, "moment_μB": 0.0}, "at_the_start": {"neighbours": {"N": {"count": 5, "shortest_Å": 2.4, "mean_Å": 2.7}, "O": {"count": 3, "shortest_Å": 2.45, "mean_Å": 2.53}, "Ta": {"count": 11, "shortest_Å": 2.81, "mean_Å": 3.47}}, "charge_e": 0.73, "volume_Å³": 13.5, "moment_μB": 0.0, "atoms_near": "N -2.12 1.08 -0.34; N 1.03 -2.09 -0.63; O 0.80 2.25 0.53; O 2.28 -0.19 1.05; O 0.04 1.55 -2.10; N -0.22 -1.54 2.16; Ta -0.01 -0.38 -2.79; N -1.13 1.06 2.41; Ta 0.92 0.22 2.76; Ta -1.36 2.58 0.94; Ta 1.53 -2.42 1.29; N -2.02 -2.44 0.06; O 2.15 -0.27 -2.44; Ta -1.83 2.22 -1.93; Ta -2.46 -1.54 -1.89; Ta -0.45 -3.37 -0.98"}, "at_the_top": {"neighbours": {"N": {"count": 2, "shortest_Å": 2.42, "mean_Å": 2.65}, "O": {"count": 5, "shortest_Å": 2.27, "mean_Å": 2.51}, "Ta": {"count": 11, "shortest_Å": 2.71, "mean_Å": 3.53}}, "charge_e": 0.76, "volume_Å³": 13.8, "moment_μB": 0.0, "atoms_near": "O 0.00 2.02 1.04; O 1.57 -0.52 1.62; O -0.93 1.17 -1.90; N 0.13 -2.41 -0.21; O 1.31 -0.68 -2.04; Ta -0.96 -0.86 -2.38; N -2.82 0.55 0.11; O 1.90 2.12 -0.98; Ta 0.11 -0.17 3.15; Ta 0.26 3.23 -0.70; Ta -2.15 2.10 1.41; Ta 0.66 -2.80 1.69; N -1.06 -1.90 2.56; Ta 1.35 -2.70 -1.71; Ta -2.66 1.86 -1.40; N -1.93 0.63 2.90"}, "moving_most_across_the_top": "the guest", "at_the_end": {"neighbours": {"N": {"count": 2, "shortest_Å": 2.75, "mean_Å": 2.82}, "O": {"count": 7, "shortest_Å": 2.21, "mean_Å": 2.46}, "Ta": {"count": 11, "shortest_Å": 2.98, "mean_Å": 3.52}}, "charge_e": 0.77, "volume_Å³": 12.8, "moment_μB": 0.0}, "jump_Å": 2.53, "neighbours_left_behind": 10, "other_atoms_that_moved_over_1_Å": [], "band": [[0.0, 0.0], [0.4, 0.05], [1.0, 0.15], [1.6, -0.07], [2.1, -0.42], [2.4, -0.49], [2.5, -0.43], [2.5, -0.55], [2.5, -0.78], [2.5, -0.78], [2.5, -0.77]], "band's_warnings": ["neb_end_point"], "moved_with_spin": false, "rise_in_the_cell's_pressure_from_start_to_top_GPa": 0.27, "estimated_change_at_a_relaxed_volume_eV": {"barrier": -0.03}}}, {"hop": 2, "cell": 1, "between_sites_of": "Ta", "no_barrier": "The guest hardly rests at its start, as its path rises by under 0.05 eV, on the band or in the single points.", "no_binding": "The pair falls from its start with hardly any barrier, so that is no resting place.", "doubts": ["Some of these results are doubtful; see the notes after them."], "substitution_energy_eV": {"r²SCAN": 2.66, "PBEsol": 2.81, "RPBE": 2.95}, "barrier_of_the_host's_own_atom_eV": {"r²SCAN": 1.73, "PBEsol": 1.81, "RPBE": 1.76}, "vacancy's_formation_energy_with_no_guest_eV": {"r²SCAN": 1.15, "PBEsol": 1.38, "RPBE": 0.66}, "in_r²SCAN": {"with_no_vacancy": {"distance_from_the_site_Å": 0.5, "neighbours": {"N": {"count": 5, "shortest_Å": 2.44, "mean_Å": 2.53}, "O": {"count": 1, "shortest_Å": 2.78, "mean_Å": 2.78}, "Ta": {"count": 12, "shortest_Å": 2.74, "mean_Å": 3.18}}, "charge_e": 0.59, "volume_Å³": 12.6, "moment_μB": 0.0}, "at_the_start": {"neighbours": {"N": {"count": 5, "shortest_Å": 2.41, "mean_Å": 2.58}, "O": {"count": 1, "shortest_Å": 3.09, "mean_Å": 3.09}, "Ta": {"count": 11, "shortest_Å": 2.92, "mean_Å": 3.23}}, "charge_e": 0.64, "volume_Å³": 13.8, "moment_μB": 0.0, "atoms_near": "N 1.48 1.89 -0.23; N -2.25 0.87 0.55; N 1.40 -0.95 1.90; N -1.38 -1.80 1.21; N -0.32 -1.70 -2.34; Ta 2.18 0.93 1.70; Ta -2.78 -1.02 -0.19; Ta -0.71 -2.91 -0.53; O 1.38 -2.70 -0.59; Ta -0.72 0.17 -3.09; Ta 0.30 2.60 -1.85; Ta 2.95 0.66 -1.22; Ta -2.11 -0.18 2.49; Ta 1.76 -1.57 -2.27; N -2.66 -0.22 -2.14; Ta 2.66 -2.01 0.84; Ta -2.64 1.79 -1.41; Ta 0.17 -2.55 2.38"}}, "notes_on_the_results": {"doubts": ["At the start, a host atom lies over 1 Å from its place in the hop of the host's own atom."]}}, {"hop": 3, "cell": 2, "between_sites_of": "Ta", "no_barrier": "From both sites the guest relaxed to within 1 Å of one place, so it makes no hop between them.", "left_the_site": "With no vacancy beside it, the guest slid 1.9 Å off the site.", "no_binding": "The guest's places with and without the vacancy are 2.3 Å apart, so the difference between two sites would count as binding.", "doubts": ["At the start, the guest lies over 1 Å from its place in the hop of the host's own atom."], "substitution_energy_eV": {"r²SCAN": 2.92, "PBEsol": 3.15, "RPBE": 3.19}, "barrier_of_the_host's_own_atom_eV": {"r²SCAN": 0.73, "PBEsol": 0.62, "RPBE": 0.75}, "vacancy's_formation_energy_with_no_guest_eV": {"r²SCAN": 0.76, "PBEsol": 0.92, "RPBE": 0.44}, "in_r²SCAN": {"with_no_vacancy": {"distance_from_the_site_Å": 1.9, "neighbours": {"N": {"count": 3, "shortest_Å": 2.47, "mean_Å": 2.6}, "O": {"count": 3, "shortest_Å": 2.32, "mean_Å": 2.41}, "Ta": {"count": 11, "shortest_Å": 3.04, "mean_Å": 3.31}}, "charge_e": 0.69, "volume_Å³": 13.6, "moment_μB": 0.0}, "at_the_start": {"neighbours": {"N": {"count": 6, "shortest_Å": 2.4, "mean_Å": 2.72}, "O": {"count": 1, "shortest_Å": 2.52, "mean_Å": 2.52}, "Ta": {"count": 12, "shortest_Å": 3.06, "mean_Å": 3.45}}, "charge_e": 0.71, "volume_Å³": 14.6, "moment_μB": 0.0, "atoms_near": "N 1.33 -0.50 1.93; N -0.94 -2.01 -1.10; O -2.18 1.26 -0.06; N -1.53 -0.27 2.24; N 0.18 2.26 1.55; N -0.42 2.49 -1.31; Ta -1.10 -0.90 -2.71; N 2.87 -1.26 -0.34; Ta 1.34 2.96 -0.18; Ta 0.87 1.45 -2.82; Ta 2.08 1.32 2.19; Ta -0.06 -1.12 3.14; Ta 3.24 0.70 -0.59; Ta -2.41 -2.46 0.04; Ta -3.04 0.64 1.57; O 2.42 0.18 -2.53"}}}, {"hop": 4, "cell": 3, "between_sites_of": "Ta", "no_barrier": "From both sites the guest relaxed to within 1 Å of one place, so it makes no hop between them.", "no_binding": "The guest's places with and without the vacancy are 1.7 Å apart, so the difference between two sites might count as binding.", "doubts": ["Some of these results are doubtful; see the notes after them."], "substitution_energy_eV": {"r²SCAN": 3.47, "PBEsol": 3.61, "RPBE": 3.91}, "barrier_of_the_host's_own_atom_eV": {"r²SCAN": 1.41, "PBEsol": 1.34, "RPBE": 1.49}, "vacancy's_formation_energy_with_no_guest_eV": {"r²SCAN": -0.07, "PBEsol": 0.82, "RPBE": -0.15}, "in_r²SCAN": {"with_no_vacancy": {"distance_from_the_site_Å": 0.5, "neighbours": {"N": {"count": 5, "shortest_Å": 2.44, "mean_Å": 2.64}, "O": {"count": 2, "shortest_Å": 2.44, "mean_Å": 2.72}, "Ta": {"count": 12, "shortest_Å": 2.54, "mean_Å": 3.18}}, "charge_e": 0.57, "volume_Å³": 12.4, "moment_μB": 0.0, "cell's_moment_μB": 0.5}, "at_the_start": {"neighbours": {"N": {"count": 4, "shortest_Å": 2.42, "mean_Å": 2.69}, "O": {"count": 2, "shortest_Å": 2.47, "mean_Å": 2.72}, "Ta": {"count": 14, "shortest_Å": 2.99, "mean_Å": 3.56}}, "charge_e": 0.71, "volume_Å³": 15.0, "moment_μB": 0.0, "atoms_near": "N 1.18 2.05 0.51; N -1.06 -0.60 -2.14; O 0.99 -2.11 0.81; N -2.65 0.72 0.60; O -1.72 -0.96 2.22; Ta -1.55 -2.29 -1.14; N 3.00 -0.05 -0.51; Ta 0.26 -1.39 2.85; Ta 0.60 2.93 -1.28; Ta 2.80 -1.37 1.06; Ta 0.60 2.19 2.44; Ta -3.07 0.32 -1.41; N 1.61 -0.43 -3.01; Ta -0.05 0.85 -3.43; N -1.15 2.31 -2.43; Ta -2.28 1.11 2.55"}}, "notes_on_the_results": {"doubts": ["At the start, a host atom lies over 1 Å from its place in the hop of the host's own atom."]}}], "run_times": ["r²SCAN relaxations and elastic bands in our DFT code, for a hop into a vacancy, 4 runs (111 atoms): 40 to 63 s each on one H200.", "searches for lower electronic states, and single points in r²SCAN, PBEsol and RPBE, in our DFT code, 6 runs (111 to 112 atoms): 53 to 161 s each on one H200.", "a search for paths on the learned potential PET-MAD-S 1.6, 4 runs (111 atoms): 97 to 1,017 s each on 4 vCPUs (AMD EPYC).", "r²SCAN relaxations and elastic bands in our DFT code, for a hop into a vacancy, 4 runs (111 atoms): 21 to 110 s each on one H100.", "searches for lower electronic states, and single points in r²SCAN, PBEsol and RPBE, in our DFT code, 9 runs (111 to 112 atoms): 48 to 156 s each on one H100.", "r²SCAN relaxations in our DFT code, of a guest on the host's site, 4 runs (112 atoms): 306 to 1,028 s each on 8 vCPUs (AMD EPYC 9755, Intel Xeon).", "r²SCAN relaxation of an element's crystal in our DFT code, 2 runs (1 atoms): 14 to 19 s each on 8 vCPUs (AMD EPYC, Intel Xeon).", "PBEsol relaxation of an element's crystal in our DFT code, 2 runs (1 atoms): 12 to 14 s each on 8 vCPUs (AMD EPYC, Intel Xeon).", "RPBE relaxation of an element's crystal in our DFT code, 2 runs (1 atoms): 14 to 40 s each on 8 vCPUs (AMD EPYC, Intel Xeon)."]}